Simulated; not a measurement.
{"formula": "BaSr6Ir", "space_group": "C2/c", "property": "magnetic moments under pressure", "method": {"name": "r²SCAN, from cells of slightly less and more volume with the shape and atoms relaxed, at 0 K", "program": "dft", "known_error": "In our tests of r²SCAN on three strongly magnetic metals, the net moment's fall with pressure was within 12% of the measured one in two of them, but three times too small in YFe₂, and in 29 crystals whose d ln m/d ln V was 1 or more, another meta-GGA found no magnetic order in half, and typically differed by a factor of two in the rest."}, "notes": ["The values leave out spin–orbit coupling.", "The remaining notes are on the crystal's structure and ground state.", "r²SCAN can give a metal moments that are too large, or that the real one lacks, and can choose the wrong order."], "values": {"log_moment_slope_with_log_volume": -0.81, "hydrostatic_bulk_modulus_GPa": 11.8}, "structure": {"cell": {"a": 14.954, "b": 7.542, "c": 14.926, "beta": 102.37}, "sites": [["Ba", "4e", 0, 0.0942, 0.25], ["Sr", "8f", 0.0796, 0.405, 0.8985], ["Sr", "8f", 0.1514, 0.0665, 0.5375], ["Sr", "8f", 0.2145, 0.4127, 0.1677], ["Ir", "4c", 0.25, 0.25, 0]], "relaxed_in": "r²SCAN", "starting_structure": "a calculated one from the Alexandria database"}, "ground_state": {"method": "r²SCAN", "program": "dft", "energy_above_hull_meV_per_atom": 11, "magnetic_order": "ferromagnetic", "kind_of_order_is_decided_in_this_method": false}, "notes_on_the_results": {"notes": ["With 2% less and more volume (steps of 0.02 in ln V), and the shape and atoms relaxed, in the same magnetic order, the pressure changes by +0.24 and −0.23 GPa, which is a bulk modulus of 11.8 GPa. Each 1% of volume changes a by 0.31%, b by 0.36% and c by 0.32%, and the angles too.", "The integral of the spin density's size, which is 0.31 μB per atom, changes by +1.64% when squeezed and by −1.61% when stretched, so d ln m/d ln V is −0.81. The net moment changes by +0.039 and −0.036 μB per formula unit."]}, "run_times": {"this_property": ["r²SCAN relaxation in a fixed cell, 9 runs (16 atoms, 120 k-points, spin-polarised): from 88 s (1 step) to 9.8 min (3 steps) on 16 vCPUs, summing to 28 min."]}}